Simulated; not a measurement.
{"film": "amorphous InGaZnO₄", "defect": "one added H", "method": "Plane-wave PAW DFT in VASP 6.6.1, with the potentials In_d, Ga_d_GW, Zn, O and H, at 450 eV, in a periodic amorphous cell of about 72 metal atoms, made self-consistent at the one k-point (¼, ¼, ¼). Each run begins with a rough one in PBEsol, which in a charged cell gives a BRMIX warning, as it starts from neutral atoms. Every run is a single point at a structure that r²SCAN relaxed in our DFT code, in a cell that a learned potential had quenched. A defect's structure is a minimum from a search about one site. It needn't be the lowest there, nor its charge the stable one. The cell has one defect for about 100 O, and a uniform background cancels any charge. Its O are matched to the perfect film's by the least movement, which also names any vacant site, and a distance from the defect is from the nearest of that site and its H. r²SCAN and LAK are meta-GGAs, and HSE06 is a screened hybrid. A shift is a core electron's binding energy, as XPS sees it, less its element's mean in the perfect cell. An initial-state shift has no hole, and is that of the depth of r²SCAN's 1s level, for the metals too. A shift with the hole comes from the cost in total energy of taking an electron from one atom's O 1s, In 3d, Ga 2p or Zn 2p shell and out of the cell, while the valence electrons relax, without spin, and the atoms and the other core electrons are held. That cost less the 1s level's depth is set against its mean over eight O, or two atoms of that metal, drawn at random from the perfect cell, and the difference is added to the initial-state shift. A defect's cell is aligned with the perfect one on the levels of the half of the atoms that lie furthest from the defect. The atoms described are any hydroxyl's O, the nearest metal to any H on metal and, where electrons are trapped, the nearby metal or pair of metals whose spheres gain most s electrons in r²SCAN. Beside an H, those must also match the metals that hold the electrons in our DFT code. If that leaves no O or no metal, the most changed one is added, which is that within 4 Å whose 1s level the defect moves most, up or down. In, Ga and Zn count as bonded to O within 2.65, 2.35 and 2.5 Å, and to H within 2.45, 2.2 and 2.25, and H to O within 1.3.", "film's_making": "The film is modelled by 8 cubic, periodic and stoichiometric cells of 168 atoms, with no surface and no hydrogen of their own. A learned potential cooled each from a melt, at 10 K/ps from 1,900 to 700 K, at no pressure. r²SCAN relaxed the cells to zero pressure, though a cube keeps a shear stress of about 1 GPa, and aged them: it put a vacancy (neutral, and +2) or a proton at each O, or a hydride beside each metal atom, relaxed, undid that and relaxed again, and kept any form that was over 0.04 eV lower with no O–O or metal–metal bond. A wider search can still find lower ones. A sputtered or ALD film isn't made so, and its structure may differ.", "known_errors": "An initial-state shift can have the wrong sign beside a defect: in our first 450 or so defects, r²SCAN's hole added 0.4 to 1.0 eV at a hydroxyl, and took 0.3 to 1.0 eV from a metal with trapped electrons, 0.2 ± 0.1 from a hydride's metal and 0.1 ± 0.2 from an O beside a vacancy. Beside a charged defect that was alone, with no free carriers, the shifts would be roughly 0.2 eV higher for each positive charge and lower for each negative one, which can be 100% of them, and that isn't added. The few drawn atoms leave the zero of the shifts with a hole unsure by about 0.04 eV, or 8% of a shift of 0.5 eV. In five defects' cells, a cutoff of 600 eV or four k-points moved r²SCAN's shifts by at most 0.01 eV, or 2% of their mean size. Between gases, such shifts were within about 5% of those of PySCF with all electrons, though each metal had only two or three gases. No larger cell was tried, and no second code has repeated a film.", "lab_check": "Against hydroxyls' measured O 1s shifts in eight crystalline hydroxides and oxyhydroxides, r²SCAN's were 14% (0.16 eV) off on average, mostly too small, which passes our bar of 25%. LAK's and HSE06's were 12% off. In amorphous InGaZnO₄, ZnGa₂O₄ and ZnAl₂O₄, seven separations of O 1s from a metal's line, less the same in that metal's own oxide, were 92% (0.23 eV) off in r²SCAN, which misses that bar, though the sources themselves scatter by 0.1 to 0.3 eV. The shifts of metal–metal bonds in GaSe and InSe had the right sign and were 33% too small, but are too few for a test. No shift at a vacancy or a hydride was checked.", "series": "XPS shifts: added H atoms in amorphous InGaZnO₄", "cell": {"name": "cell 6, site 166", "atoms_with_no_defect": "In24 Ga24 Zn24 O96", "side_Å": 12.75, "film's_density_g/cm³": 5.84}, "charge": "+1", "hydrogen_is": "a hydroxyl", "atoms_within_4_Å_of_the_defect_or_described_below,_by_their_numbers_in_this_cell,_xyz_in_Å": "H 168: 0.00 0.00 0.00; O 107: 0.26 0.83 0.48; O 114: -0.01 -1.53 -0.95; Ga 24: 0.60 0.40 2.37; Zn 49: -1.26 2.28 0.25; Zn 57: 1.19 -2.34 0.45; O 85: -1.41 1.71 -1.54; In 8: 1.88 1.62 -1.10; O 108: 1.99 -0.88 1.72; O 139: -3.06 -0.01 0.43; Zn 48: 1.57 -1.63 -2.11; In 5: -2.72 0.10 -1.66; Ga 27: -1.31 -2.91 -1.14; O 83: 2.17 0.18 -2.67; O 116: 3.19 1.25 0.48; O 94: -1.02 1.56 2.95; O 153: -1.64 -3.00 0.79; O 166: 2.95 -1.86 -0.59; O 155: -0.07 -0.96 3.42; Ga 43: 3.60 -0.57 0.65; O 126: -0.07 3.68 0.87; In 0: -2.93 0.84 2.38; O 146: 0.97 2.96 -2.30", "atoms": [{"line": "O 1s of atom 107", "is": "a hydroxyl's O", "neighbours_(and_how_many_O_each_metal_has)": "Ga at 1.96 Å (5 O), Zn at 2.12 Å (4 O), In at 2.40 Å (5 O); H at 0.996 Å", "from_the_defect_Å": 1.0, "in_the_perfect_film": "Ga at 1.84 Å (5 O), Zn at 1.97 Å (4 O), In at 2.10 Å (4 O)", "moved_from_there_Å": 0.22, "initial-state_shift_in_r²SCAN_eV": 0.95, "of_which_the_change_from_the_perfect_film_eV": 1.52, "shift_with_the_hole_eV": {"r²SCAN": 1.44, "LAK": 1.56, "HSE06": 1.45}}, {"line": "Ga 2p of atom 24", "is": "the most changed metal within 4 Å", "neighbours": "O at 1.84, 1.90, 1.96, 2.00 and 2.07 Å; nearest metal Zn at 2.94 Å", "from_the_defect_Å": 2.48, "in_the_perfect_film": "O at 1.84, 1.85, 1.93, 2.02 and 2.16 Å; nearest metal Zn at 2.95 Å", "moved_from_there_Å": 0.05, "initial-state_shift_in_r²SCAN_eV": 0.18, "of_which_the_change_from_the_perfect_film_eV": 0.36, "shift_with_the_hole_eV": {"r²SCAN": 0.17, "LAK": 0.18, "HSE06": 0.18}}], "other_atoms_within_4_Å": {"columns": "the atom (and its neighbours), its distance from the defect in Å, its initial-state shift in r²SCAN, and the change in that from the perfect film, in eV", "rows": ["O 114 (GaZn2) 1.80 -0.19 0.35", "Zn 49 (4 O) 2.62 -0.18 0.31", "Zn 57 (5 O) 2.66 -0.36 0.06", "O 85 (InGaZn) 2.69 -0.67 0.07", "In 8 (5 O, was 4 O) 2.72 0.76 0.26", "O 108 (Ga2Zn2) 2.77 -0.17 0.09", "O 139 (In3) 3.09 -0.28 0.00", "Zn 48 (4 O) 3.09 0.08 0.13", "In 5 (5 O) 3.18 -0.39 -0.05", "Ga 27 (5 O) 3.38 0.02 0.14", "O 83 (In2Zn2) 3.44 0.56 0.10", "O 116 (In2GaZn) 3.46 0.38 0.12", "O 94 (In2GaZn) 3.49 0.06 0.11", "O 153 (In3Ga) 3.51 -0.15 0.03", "O 166 (InGaZn2) 3.53 0.02 0.10", "O 155 (In2GaZn) 3.55 -0.45 0.04", "Ga 43 (5 O) 3.71 0.11 0.04", "O 126 (InGaZn) 3.78 -0.01 0.18", "In 0 (6 O) 3.87 0.36 0.00", "O 146 (InGaZn) 3.87 -0.12 0.18"]}, "initial-state_shifts_in_r²SCAN_of_the_cell's_95_O_other_than_a_hydroxyl's": {"mean_change_from_the_perfect_film_of_the_12_within_4_Å_eV": 0.12, "greatest_eV": {"here": 0.81, "at_the_same_sites_in_the_perfect_film": 0.78}, "number_over_+0.8_eV": {"here": 2, "at_the_same_sites_in_the_perfect_film": 0}}, "rough_addition_to_the_shifts_beside_the_defect_if_it_were_alone,_with_no_background_or_free_carriers,_as_a_point_charge_in_the_film's_calculated_static_permittivity_eV": 0.2, "mean_seconds_for_one_hole_on_16_vCPUs,_with_the_last_two_starting_from_r²SCAN's_orbitals": {"the start in PBEsol": 237, "r²SCAN": 412, "LAK": 470, "HSE06": 2470}, "run_times": ["r²SCAN ground state, with core levels and field gradients, in VASP, 2 runs (168 to 169 atoms): 497 to 748 s each on 16 vCPUs (AMD EPYC, Intel Xeon).", "single points with a core hole in r²SCAN, then LAK, then HSE06, in VASP, 2 runs (169 atoms): 2,288 to 4,893 s each on 16 vCPUs (AMD EPYC, Intel Xeon).", "LAK ground state, with core levels and field gradients, in VASP (169 atoms): 1,201 s on 16 vCPUs (AMD EPYC).", "HSE06 ground state, with core levels and field gradients, in VASP (169 atoms): 3,569 s on 16 vCPUs (Intel Xeon)."]}